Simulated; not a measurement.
{"formula": "Rb2MgBr4", "space_group": "I4/mmm", "property": "spin–orbit splittings at the band edges", "method": {"name": "r²SCAN with spin–orbit coupling", "program": "dft", "known_error": "In our tests on 11 semiconductors with no atom heavier than tellurium, r²SCAN's split-off energies were typically 5% under the measured ones (in Carrier and Wei, arXiv:cond-mat/0403409), while its gaps are usually too narrow, and its spin splittings have had only one test against measurement (Sakano et al., arXiv:1205.3005)."}, "notes": ["The bands, and so the gap, were made self-consistent with spin–orbit coupling, with no atom moved.", "The crystal has an inversion, which with time reversal keeps every level twofold, so no band's spins are split.", "Coordinates of k are in the reciprocal axes of the conventional cell.", "The remaining notes are on the crystal's structure and ground state.", "The gap of a halide in r²SCAN+rVV10 is typically 25 to 35% too narrow, by our tests."], "caution": "The crystal's structure or ground state is in some doubt; see the notes after the results.", "structure": {"cell": {"a": 5.262, "c": 16.884}, "sites": [["Rb", "4e", 0, 0, 0.3584], ["Mg", "2a", 0, 0, 0], ["Br", "4c", 0, 0.5, 0], ["Br", "4e", 0, 0, 0.1586]], "relaxed_in": "r²SCAN+rVV10", "starting_structure": "a calculated one, made by putting other elements into a structure from the Materials Project or the Crystallography Open Database and relaxing it with the learned potential PET-OMat"}, "values": {"r²SCAN_gap_without_the_coupling_eV": 4.61, "r²SCAN_gap_with_the_coupling_eV": 4.53, "valence_top_at": "zone-boundary point k = (0.5, 0.5, 0)", "conduction_bottom_at": "Γ", "valence_split_off_energy_eV": 0.26, "valence_spin_splitting_meV": 0, "valence_spin_splitting_coefficient_α_eV_Å": 0, "conduction_spin_splitting_meV": 0, "conduction_spin_splitting_coefficient_α_eV_Å": 0}, "ground_state": {"method": "r²SCAN+rVV10", "program": "dft", "energy_above_hull_meV_per_atom": 8, "magnetic_order": "none"}, "notes_on_the_results": {"notes": ["Without the coupling, the valence edge at the zone-boundary point k = (0.5, 0.5, 0) has three levels within 263 meV. With it, the second pair of levels there lies 103 meV lower than the first, and the third 396 meV lower. That fits one threefold level which the crystal field has split, with a split-off energy of 256 meV, though the levels' orbitals weren't examined.", "Without the coupling, the conduction edge isn't a threefold level that lies clear of the other bands, so it gets no split-off energy.", "The remaining notes are on the crystal's structure and ground state.", "Learned potentials relaxed some other structures of this formula and put them higher, and DFT didn't calculate them, so one may still be lower."]}, "run_times": {"this_property": ["r²SCAN single point, 2 runs (7 atoms): 6 s (36 k-points) and 9 s (147 k-points) on 4 vCPUs (AMD EPYC).", "r²SCAN single point with band energies, 2 runs (7 atoms, 36 k-points): 8 s (bands at 14 k-points) and 11 s (bands at 50 k-points) on 4 vCPUs (AMD EPYC).", "r²SCAN+SOC single point with band energies (7 atoms, 36 k-points, with a search for the band edges over many further k-points): 9 s on 16 vCPUs (AMD EPYC).", "Together these used 4.7 vCPU-minutes."]}}